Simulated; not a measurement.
{"formula": "Mg2FeTeO6", "space_group": "P1", "property": "dielectric response", "method": {"name": "r²SCAN+U (U = 2.5 eV on Fe) finite displacements for the vibrations and the Born charges, by forces and Berry phases, and HSE06 perturbation theory for the electronic permittivity, at 0 K, in its magnetic order", "program": "dft", "known_error": "In our tests of this method on magnetic insulators in which HSE06 gave a value, most of them with a U, the electronic permittivity was typically 5% from the measured one (12 crystals, whose mean errors reached 10%), and the static one typically 7% (15, many measured at room temperature, whose mean errors reached 21%)."}, "notes": ["The indices and the reflectance, at normal incidence, hold well below the gap and above the vibrations, and the polarisability is by Clausius and Mossotti's relation. A single permittivity is a mean over directions, and the single index and the reflectance follow from the mean electronic permittivity. The principal indices are listed lowest first, and the birefringence is their spread.", "Tensors have x along a and y in the plane of a and b, and a Born tensor is that of the atom at its site's listed position, with a row for each direction of the field. An element's sites are numbered in the structure's order.", "The listed frequencies are harmonic, at Γ and transverse, with each degenerate set given once. Stability away from Γ wasn't calculated.", "The static permittivity is for a cell that keeps its shape, so it leaves out any part from a piezoelectric strain.", "The values leave out spin–orbit coupling.", "The remaining notes are on the crystal's structure and ground state.", "In our tests on oxides, the gap in r²SCAN with a U missed measured ones by 0.5 eV on average, and was about as often too wide as too narrow.", "r²SCAN+U can choose the wrong magnetic order, or give one to a crystal that really has none."], "caution": "Some of these results are doubtful; see the notes after them.", "values": {"static_permittivity": 10.4, "electronic_permittivity": 3.6, "ionic_permittivity": 6.79, "refractive_index": 1.9, "principal_refractive_indices": [1.887, 1.891, 1.915], "birefringence": 0.028, "reflectance_below_the_gap": 0.096, "electronic_polarisability_Å3_per_formula_unit": 12.0, "static_permittivity_tensor": [[9.35, -0.31, -0.01], [-0.31, 9.02, -0.32], [-0.01, -0.32, 12.8]], "electronic_permittivity_tensor": [[3.6, 0.02, -0.05], [0.02, 3.58, -0.01], [-0.05, -0.01, 3.62]], "born_charges_e": [{"site": "Mg1", "mean": 2.16, "tensor": [[2.09, -0.2, -0.04], [0.23, 2.1, 0.04], [-0.02, -0.01, 2.3]]}, {"site": "Mg2", "mean": 2.04, "tensor": [[2.18, 0.08, 0.01], [-0.06, 2.2, -0.03], [0, 0.02, 1.73]]}, {"site": "Fe", "mean": 2.46, "tensor": [[2.55, 0.24, 0.19], [-0.36, 2.26, -0.08], [0.24, -0.03, 2.55]]}, {"site": "Te", "mean": 4.92, "tensor": [[4.93, -0.5, 0.13], [0.37, 4.93, -0.03], [0.05, -0.1, 4.91]]}, {"site": "O1", "mean": -1.91, "tensor": [[-2.17, -0.06, 0.46], [-0.16, -1.69, -0.01], [0.62, 0.03, -1.86]]}, {"site": "O2", "mean": -1.93, "tensor": [[-1.77, -0.17, -0.09], [-0.26, -2.14, -0.54], [0.05, -0.41, -1.88]]}, {"site": "O3", "mean": -1.88, "tensor": [[-1.75, -0.02, -0.22], [-0.18, -2.03, -0.35], [-0.35, -0.58, -1.87]]}, {"site": "O4", "mean": -1.87, "tensor": [[-2.07, 0.03, 0.35], [-0.07, -1.63, 0.21], [0.3, 0.28, -1.92]]}, {"site": "O5", "mean": -2.0, "tensor": [[-1.96, 0.27, -0.27], [0.29, -2.03, 0.51], [-0.41, 0.57, -2.0]]}, {"site": "O6", "mean": -1.99, "tensor": [[-2.03, 0.32, -0.52], [0.2, -1.98, 0.3], [-0.47, 0.23, -1.96]]}], "infrared_active_frequencies_cm-1": [159, 216, 221, 247, 258, 270, 291, 296, 303, 317, 326, 381, 395, 400, 406, 430, 438, 445, 505, 513, 525, 579, 588, 631, 651, 658, 691], "permittivity_that_each_adds": [1.06, 0.39, 0.36, 0.28, 0.14, 0.03, 0.28, 0.23, 0.61, 0.12, 0.18, 0.19, 0.09, 0.02, 0.01, 0.28, 0.54, 0.49, 0.46, 0.38, 0.21, 0.03, 0.02, 0.18, 0.11, 0.1, 0.01], "other_optical_frequencies_cm-1": [], "highest_polar_longitudinal_frequency_cm-1": 752}, "structure": {"cell": {"a": 5.156, "b": 5.18, "c": 5.507, "alpha": 117.1, "beta": 91.07, "gamma": 119.43}, "sites": [["Mg", "1a", 0, 0, 0], ["Mg", "1a", 0.4911, 0.9807, 0.4755], ["Fe", "1a", 0.2818, 0.5599, 0.8455], ["Te", "1a", 0.7951, 0.5859, 0.3857], ["O", "1a", 0.0569, 0.4746, 0.1795], ["O", "1a", 0.1736, 0.0466, 0.6515], ["O", "1a", 0.4223, 0.1193, 0.1815], ["O", "1a", 0.5995, 0.7678, 0.6544], ["O", "1a", 0.6901, 0.7505, 0.1725], ["O", "1a", 0.8855, 0.472, 0.6578]], "relaxed_in": "r²SCAN+U (U = 2.5 eV on Fe)", "starting_structure": "a calculated one from the Alexandria database"}, "ground_state": {"method": "r²SCAN+U", "program": "dft", "energy_above_hull_meV_per_atom": 61, "magnetic_order": "antiferromagnetic"}, "notes_on_the_results": {"notes": ["Perturbation theory here doesn't take r²SCAN with spin, so the electronic permittivity is HSE06's, on the same structure. The field's k-mesh was a little too coarse. So HSE06's response is corrected by half of the change that PBEsol+U shows from that mesh to a converged one, since HSE06's electronic permittivity changed by about that share in our tests. Uncorrected, the mean electronic permittivity is 3.59.", "Of the 6.79 that the ions add to the mean permittivity, 1.06 comes from the vibration at 159 cm⁻¹ (kinetic energy 64% Fe, 13% Mg, 11% O and 11% Te), 0.61 from that at 303 cm⁻¹ (57% Mg and 37% O) and 0.54 from that at 438 cm⁻¹ (72% O and 20% Mg). The polar vibrations' mean frequency, weighted by what each adds and taken over inverse squares, is 269 cm⁻¹.", "The lowest optical vibration's kinetic energy is 64% Fe, 13% Mg, 11% O and 11% Te, and the highest one's 99% O.", "For comparison, the crystal was relaxed again and calculated wholly in PBEsol, with a U of 3.5 eV on Fe. Its volume there is 0.3% larger. Its gap on the k-mesh is then 1.16 eV. That gives a mean electronic permittivity of 4.25 and a static one of 11.5, with the lowest vibration at 155 cm⁻¹. That relaxation, and any run in PBEsol with phonons or Berry phases, count in this record's times, but not in its values."]}, "run_times": {"this_property": ["r²SCAN+U finite-difference Γ-point phonons with their ground state (20 atoms, 72 k-points, spin-polarised): 30 min on 16 vCPUs (AMD EPYC).", "r²SCAN+U single point with Berry-phase polarisation, 61 runs (20 atoms, 144 k-points, spin-polarised): 26 s to 1.9 min each on 16 vCPUs, summing to 61 min.", "HSE06 single point (20 atoms, 24 k-points, spin-polarised): 6.6 min on 16 vCPUs (AMD EPYC).", "HSE06 DFPT permittivity and Born charges with their ground state (20 atoms, 24 k-points, spin-polarised): 36 min on 32 vCPUs (Intel Xeon).", "PBEsol+U single point, 6 runs (20 atoms, spin-polarised): from 7 s (24 k-points, light settings) to 32 s (48 k-points) on 4 vCPUs, summing to 1.7 min.", "PBEsol+U single point, 2 runs (20 atoms, 192 k-points, spin-polarised): 27 to 30 s each on 16 vCPUs.", "PBEsol+U search for the lowest filling of the orbitals, 3 runs (20 atoms, 12 k-points, spin-polarised, light settings): 6 to 9 s each on 4 vCPUs (AMD EPYC), summing to 23 s.", "PBEsol+U single point with band energies, 4 runs (20 atoms, 192 k-points, spin-polarised): from 19 s (bands at 22 k-points) to 55 s (bands at 153 k-points) on 16 vCPUs (AMD EPYC), summing to 2.3 min.", "PBEsol+U DFPT permittivity and Born charges with their ground state, 2 runs (20 atoms, spin-polarised): 3.5 min (24 k-points) and 4.2 min (108 k-points, 144-point k-mesh for the field's response in a reduced basis) on 16 vCPUs.", "PBEsol+U relaxation (20 atoms, 48 k-points, spin-polarised, 6 steps): 21 s on 16 vCPUs (AMD EPYC).", "PBEsol+U DFPT Γ-point phonons, permittivity and Born charges with their ground state (20 atoms, 108 k-points, 144-point k-mesh for the field's response in a reduced basis, spin-polarised): 86 min on 16 vCPUs (AMD EPYC).", "Together these used 72 vCPU-hours."]}}